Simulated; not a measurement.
{"formula": "Na3LaNp2Se6", "space_group": "C2/m", "property": "refractive index and optical absorption", "method": {"name": "r²SCAN+rVV10 by independent particles, moved to HSE06's gap, without excitons, local fields, phonons or spin–orbit coupling", "program": "dft", "known_error": "We have no test on magnets, and in our tests on 54 other crystals with direct gaps over 1.2 eV, it missed the refractive index measured below the gap by 3% on average."}, "notes": ["Spin–orbit coupling, which is left out, splits a partly filled f shell, and may change the gap and this spectrum markedly.", "The onsets share the error of HSE06's gap. We have no test on such magnets, and in our tests on four magnetic dioxides of actinides HSE06 missed the measured gap by 0.3 eV on average.", "Coordinates of k are in the reciprocal axes of the conventional cell.", "The remaining notes are on the crystal's structure and ground state.", "A partly filled 5f shell has several states in r²SCAN, and a calculation can end in one that is up to 0.1 eV per atom above the lowest, with another gap and another ranking of the magnetic orders.", "The ground state's moments on neptunium are the spins alone, without the orbital moments that spin–orbit coupling brings. The real moments on neptunium, and their order, may be quite different, or they may vanish.", "r²SCAN puts the filled 5f levels of neptunium too high and the empty ones too low, so the real gap may be much wider than r²SCAN's.", "With spin–orbit coupling a gap in r²SCAN+rVV10 is usually too narrow, so it needn't be nearer the real one than the gap without.", "r²SCAN+rVV10 can choose the wrong magnetic order, or give one to a crystal that really has none."], "caution": "The crystal's structure or ground state is in some doubt; see the notes after the results.", "values": {"refractive_index_at_long_wavelengths": 2.48, "electronic_permittivity": 6.17, "refractive_index_at_589_nm": 2.96, "refractive_index_at_589_nm_by_polarisation": {"perpendicular to the ab plane": 2.39, "along b": 3.21, "along a": 3.21}, "birefringence_at_long_wavelengths": 0.337, "birefringence_at_589_nm": 0.819, "abbe_number": null, "onset_of_direct_absorption_at_1_per_μm_eV": 1.93, "onset_above_band_gap_eV": 0.48, "onset_of_direct_absorption_at_10_per_μm_eV": 2.25, "direct_absorption_at_589_nm_per_μm": 7.3, "efficiency_of_an_ideal_solar_cell_0.5_μm_thick_by_direct_absorption_percent": 16.8}, "structure": {"cell": {"a": 7.411, "b": 12.836, "c": 7.264, "beta": 109.89}, "sites": [["Na", "2a", 0, 0, 0], ["Na", "4g", 0, 0.334, 0], ["La", "2d", 0, 0.5, 0.5], ["Np", "4h", 0, 0.1667, 0.5], ["Se", "4i", 0.2413, 0, 0.7401], ["Se", "8j", 0.2492, 0.3306, 0.7392]], "relaxed_in": "r²SCAN+rVV10", "starting_structure": "a calculated one from the Alexandria database"}, "ground_state": {"method": "r²SCAN+rVV10", "program": "dft", "energy_above_hull_meV_per_atom": 0, "magnetic_order": "ferromagnetic", "kind_of_order_is_decided_in_this_method": false}, "notes_on_the_results": {"notes": ["Every transition is moved up by 0.84 eV, which makes the least direct gap 1.93 eV, as in HSE06. The band gap in HSE06 is 1.46 eV, and without phonons nothing is absorbed between the two.", "The transition across r²SCAN+rVV10's least direct gap, at the zone-boundary point k = (0, 1, 0), is weak: its Kane energy 2|p|²/m is 0.90 eV, as a mean over polarisations. The first transition at that point whose mean Kane energy is 1 eV or more lies 1.92 eV higher.", "Some polarisation reaches 1 per μm at 1.93 eV, and at 2.34 eV all of them do, a spread of 0.40 eV. The first polarisation lies along b and the last perpendicular to the ab plane, 90° apart.", "Up to 9 eV, the mean ε₂, smoothed by 0.1 eV, has 5 peaks, of which the lowest in energy and the most prominent are 4.0 at 2.5 eV, 4.0 at 3.0 eV, 6.7 at 4.6 eV and 9.2 at 7.7 eV.", "Light of 589 nm lies above the direct gap, so the index there is the real part of a complex one, which we haven't tested and which can change fast with the wavelength. The mean index doesn't rise from 656 nm to 486, where it is 2.90 and 2.61, so it has no Abbe number.", "Sunlight (AM1.5G) offers 30.6 mA/cm² above the band gap of 1.46 eV, of which a film 500 nm thick on a mirror, with no reflection at its front, absorbs 16.0 by direct transitions. With only the radiative loss of a perfect absorber with that gap, a film's efficiency would be 16.8%. With so indirect a gap a real film also absorbs with a phonon's help, as silicon does, and could be far more efficient.", "In a magnet one shift for all transitions is crude, and those within an ion's own shell, which colour many such crystals, are missing. With Np, spin–orbit coupling could lower the edge by anything from almost nothing to about 1.2 eV, and no value from this spectrum is corrected for that. If p, d or f levels of Np form a band edge, spin–orbit coupling mixes them, which can brighten a weak or forbidden transition, though not one that parity forbids, and can shrink the spread between polarisations. r²SCAN+rVV10 misplaces the f levels of La and Np, so the transitions from or to them are unreliable.", "The remaining notes are on the crystal's structure and ground state.", "The magnetic order is undecided, since the lowest states are too close to rank with confidence.", "The gap depends on the order: in r²SCAN+rVV10 and on the same k-points, another state, with opposed spins and no net moment, has a gap that is 0.33 eV wider."]}, "run_times": {"this_property": ["HSE06 single point with band energies, 2 runs (12 atoms, 3×3×3 k-mesh, bands at 6 k-points, spin-polarised): 8.7 to 15 min each on 16 vCPUs (Intel Xeon).", "PBEsol+U single point, 3 runs (12 atoms, 8 k-points, spin-polarised): 22 s to 4.5 min each on 4 vCPUs (Intel Xeon), summing to 6.4 min.", "PBEsol+U search for the lowest filling of the orbitals (12 atoms, 8 k-points, spin-polarised, light settings): 3.0 min on 4 vCPUs (Intel Xeon).", "r²SCAN+rVV10 single point with independent-particle optics, 2 runs (12 atoms, 144 k-points, spin-polarised): 1.7 min (1 k-point for the optics, 55 empty bands) and 14 min (95 empty bands, k·p interpolation between the k-points) on 16 vCPUs (Intel Xeon).", "Together these used 11 vCPU-hours."]}}